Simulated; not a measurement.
{"formula": "NH4MnPO4·H2O", "space_group": "Pmn2_1", "property": "dielectric response", "method": {"name": "r²SCAN+U+rVV10 (U = 1.7 eV on Mn) finite displacements for the vibrations and the Born charges, by forces and Berry phases, and HSE06 perturbation theory for the electronic permittivity, at 0 K, in its magnetic order", "program": "dft", "known_error": "In our tests of this method on magnetic insulators in which HSE06 gave a value, most of them with a U, the electronic permittivity was typically 5% from the measured one (12 crystals, whose mean errors reached 10%), and the static one typically 7% (15, many measured at room temperature, whose mean errors reached 21%), but no tested crystal was molecular or hydrogen-bonded or was made of layers or chains."}, "notes": ["Perturbation theory here doesn't take r²SCAN with spin, so the electronic permittivity is HSE06's, on the same structure.", "Harmonic stretches of bonds to H lie several per cent above the real ones.", "The indices and the reflectance, at normal incidence, hold well below the gap and above the vibrations, and the polarisability is by Clausius and Mossotti's relation. A single permittivity is a mean over directions, and the single index and the reflectance follow from the mean electronic permittivity. The principal indices are listed lowest first, and the birefringence is their spread.", "Tensors have x along a and y in the plane of a and b, and a Born tensor is that of the atom at its site's listed position, with a row for each direction of the field. An element's sites are numbered in the structure's order.", "The listed frequencies are harmonic, at Γ and transverse, with each degenerate set given once, and a negative one is imaginary. Stability away from Γ wasn't calculated.", "The remaining notes are on the crystal's structure and ground state.", "In our tests on oxides of divalent Mn or Ni, the gap in r²SCAN with a U was mostly too narrow, by up to 1.8 eV.", "r²SCAN+U+rVV10 can choose the wrong magnetic order, or give one to a crystal that really has none."], "structure": {"cell": {"a": 5.701, "b": 8.806, "c": 4.826}, "sites": [["N", "2a", 0, 0.0271, 0], ["H", "2a", 0, 0.9576, 0.1754], ["H", "2a", 0, 0.9623, 0.8184], ["H", "4b", 0.1358, 0.3013, 0.566], ["H", "4b", 0.1487, 0.0929, 1.004], ["Mn", "2a", 0, 0.4753, 0.1212], ["P", "2a", 0, 0.7005, 0.5533], ["O", "2a", 0, 0.2885, 0.4448], ["O", "2a", 0, 0.6689, 0.8628], ["O", "2a", 0, 0.8728, 0.501], ["O", "4b", 0.2164, 0.6263, 0.4087]], "relaxed_in": "r²SCAN+U+rVV10 (U = 1.7 eV on Mn)", "starting_structure": "a measured one, of the deuterated compound, from the Crystallography Open Database"}, "values": {"static_permittivity": null, "electronic_permittivity": 2.56, "ionic_permittivity": null, "refractive_index": 1.6, "principal_refractive_indices": [1.579, 1.606, 1.62], "birefringence": 0.041, "reflectance_below_the_gap": 0.053, "electronic_polarisability_Å3_per_formula_unit": 9.91, "static_permittivity_tensor": null, "electronic_permittivity_tensor": [[2.58, 0, 0], [0, 2.49, 0], [0, 0, 2.62]], "born_charges_e": [{"site": "N", "mean": -0.83, "tensor": [[-0.7, 0, 0], [0, -0.79, -0.02], [0, 0.02, -1.0]]}, {"site": "H1", "mean": 0.63, "tensor": [[0.23, 0, 0], [0, 0.63, -0.59], [0, -0.48, 1.03]]}, {"site": "H2", "mean": 0.61, "tensor": [[0.21, 0, 0], [0, 0.65, 0.62], [0, 0.48, 0.98]]}, {"site": "H3", "mean": 0.57, "tensor": [[0.68, 0.08, 0.19], [0.05, 0.36, 0.04], [0.16, 0.08, 0.65]]}, {"site": "H4", "mean": 0.47, "tensor": [[0.75, 0.22, 0.01], [0.26, 0.41, 0], [0.01, 0, 0.24]]}, {"site": "Mn", "mean": 2.28, "tensor": [[2.38, 0, 0], [0, 2.05, 0.1], [0, -0.06, 2.4]]}, {"site": "P", "mean": 3.37, "tensor": [[3.23, 0, 0], [0, 3.54, -0.03], [0, 0.16, 3.35]]}, {"site": "O1", "mean": -1.07, "tensor": [[-1.17, 0, 0], [0, -0.97, 0.13], [0, 0.14, -1.09]]}, {"site": "O2", "mean": -1.66, "tensor": [[-1.18, 0, 0], [0, -1.36, 0.44], [0, 0.51, -2.43]]}, {"site": "O3", "mean": -1.84, "tensor": [[-1.4, 0, 0], [0, -2.47, 0.19], [0, 0.13, -1.66]]}, {"site": "O4", "mean": -1.78, "tensor": [[-2.23, 0.43, 0.21], [0.39, -1.41, -0.21], [0.2, -0.26, -1.68]]}], "infrared_active_frequencies_cm-1": [-92, 92, 108, 117, 136, 141, 154, 162, 174, 187, 187, 222, 229, 236, 237, 249, 255, 264, 278, 280, 307, 328, 387, 427, 439, 444, 487, 496, 498, 544, 544, 549, 608, 627, 798, 804, 805, 934, 935, 942, 1009, 1048, 1082, 1103, 1415, 1467, 1469, 1471, 1521, 1590, 1591, 1700, 1728, 1806, 2932, 2932, 3005, 3038, 3312, 3337, 3345, 3527, 3532, 3564], "permittivity_that_each_adds": null, "other_optical_frequencies_cm-1": [-22, 112, 122, 161, 228, 258, 314, 329, 424, 548, 566, 807, 963, 1558, 1731, 3344, 3565], "highest_polar_longitudinal_frequency_cm-1": 3588}, "ground_state": {"method": "r²SCAN+U+rVV10", "program": "dft", "energy_above_hull_meV_per_atom": 0, "magnetic_order": "antiferromagnetic"}, "notes_on_the_results": {"notes": ["Light that passes straight through the layers has indices of 1.606 and 1.620, which differ by 0.014.", "The static permittivity is too unsure to count as a result. A vibration at Γ is imaginary, at 92i cm⁻¹, so in r²SCAN+U+rVV10 the crystal would distort, unless zero-point motion or heat holds it. The ions' response holds only at a minimum. Moving the atoms along the vibration at 92i cm⁻¹ would lower the space group to Pc. From the electrons and the real vibrations alone, the static permittivity would be 6.64 along a, 5.72 along b and 7.55 along c, with a mean of 6.63. That leaves out a polar vibration that came out imaginary or at zero, so a real crystal's value may be far higher for a field along that vibration's dipole.", "The lowest optical vibration's kinetic energy is 35% H, 32% N and 31% O, and the highest one's 92% H.", "By site, the lowest vibration's kinetic energy is 34% H4, 32% N, 18% O3 and 13% O4.", "For comparison, the crystal was relaxed again and calculated wholly in PBEsol, with a U of 3.9 eV on Mn, without dispersion forces. Its volume there is 1.8% larger. Its gap on the k-mesh is then 3.71 eV. That gives a mean electronic permittivity of 2.76 and no firm static one, with the lowest vibration at 103i cm⁻¹. That relaxation, and any run in PBEsol with phonons or Berry phases, count in this record's times, but not in its values."]}, "run_times": {"this_property": ["r²SCAN+U+rVV10 finite-difference Γ-point phonons with their ground state (28 atoms, 36 k-points, spin-polarised): 11 min on 16 vCPUs (Intel Xeon).", "r²SCAN+U+rVV10 single point with Berry-phase polarisation, 51 runs (28 atoms, 60 k-points, spin-polarised): 10 to 48 s each on 16 vCPUs (Intel Xeon), summing to 16 min.", "HSE06 single point (28 atoms, 12 k-points, spin-polarised): 83 s on 16 vCPUs (Intel Xeon).", "HSE06 DFPT permittivity and Born charges with their ground state (28 atoms, 12 k-points, further k-points of its own for the field's response, spin-polarised): 12 min on 16 vCPUs (Intel Xeon).", "PBEsol+U single point (28 atoms, 36 k-points, spin-polarised): 15 s on 4 vCPUs (AMD EPYC).", "PBEsol+U relaxation, 2 runs (28 atoms, spin-polarised): 21 s (36 k-points, 8 steps) and 26 s (150 k-points, 2 steps) on 16 vCPUs (AMD EPYC).", "PBEsol+U single point with band energies, 2 runs (28 atoms, 150 k-points, spin-polarised): 22 s (bands at 26 k-points) and 31 s (bands at 97 k-points) on 16 vCPUs (AMD EPYC).", "PBEsol+U DFPT Γ-point phonons, permittivity and Born charges with their ground state (28 atoms, 36 k-points, further k-points of its own for the field's response, spin-polarised): 4.2 min on 16 vCPUs (Intel Xeon).", "Together these used 12 vCPU-hours."]}}